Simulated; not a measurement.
{"formula": "Ti3C2", "space_group": "Fddd", "property": "Bader charges", "method": {"name": "r²SCAN, with Bader's analysis of the density", "program": "our DFT code", "known_error": "In our tests on over 100 crystals, our DFT code's and VASP's mean charges of an element differed by 0.01 e in the median, and by about 0.3 e at most, in perchlorates, where our DFT code's match a calculation with all the electrons."}, "notes": ["Sites are numbered by element in the order of the structure's list, and are given only where an element's atoms differ by 0.05 e or more.", "A Bader charge is not an oxidation state: in a salt it's usually smaller, and in an alloy it also counts how the atoms share the space.", "Our own script averages the atoms' charges, and gives any maximum of the density on a bond between two like atoms of a non-metal or metalloid to those atoms.", "Electrons between the atoms, as in an electride, count as an atom's unless the density has a maximum there."], "values": {"mean_charges_e": {"Ti": 1.39, "C": -2.08}, "charges_of_unlike_sites_e": {"Ti1": 1.31, "Ti2": 1.43, "C1": -2.05, "C2": -2.11}, "mean_basin_volumes_Å3": {"Ti": 11.2, "C": 13.6}}, "structure": {"origin_choice": 2, "cell": {"a": 6.094, "b": 8.679, "c": 18.344}, "sites": [["Ti", "16e", 0.3635, 0.125, 0.125], ["Ti", "32h", 0.1172, 0.3651, 0.2049], ["C", "16g", 0.125, 0.125, 0.0415], ["C", "16g", 0.125, 0.125, 0.376]], "relaxed_in": "r²SCAN", "starting_structure": "a calculated one from the Alexandria database"}, "ground_state": {"method": "r²SCAN", "program": "our DFT code", "energy_above_hull_meV_per_atom": 0, "magnetic_order": "none"}, "run_times": {"this_property": ["Our DFT code, r²SCAN single point with Bader charges (20 atoms, 384 k-points): 19 s on 16 vCPUs (AMD EPYC)."]}}